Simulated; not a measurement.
{"formula": "C10H16O4", "space_group": "P2_1", "property": "effective masses", "method": {"name": "r²SCAN+rVV10 without spin–orbit coupling or phonons, as the bare bands' conductivity masses, averaged over each edge's carriers at 300 K", "program": "The DFT code and BoltzTraP2 26.3.1"}, "notes": ["A carrier's mass is the harmonic mean over directions.", "The distance to the next band is the least at one k-point, among the states within 0.1 eV of the edge.", "Values are capped at 50 mₑ. A heavier mass is only rough, and the interpolation's noise can make it far too light.", "Coordinates of k are in the reciprocal axes of the conventional cell.", "The remaining notes are on the crystal's structure and ground state.", "In a crystal of molecules, the gap in r²SCAN+rVV10 was typically 35 to 45% narrower than by G₀W₀ in our tests."], "structure": {"cell": {"a": 5.599, "b": 14.617, "c": 6.289, "beta": 112.43}, "sites": [["C", "2a", 0.0034, 0, 0.5063], ["C", "2a", 0.0928, 0.2295, 0.2053], ["C", "2a", 0.1095, 0.3227, 0.0987], ["C", "2a", 0.1674, 0.9532, 0.3999], ["C", "2a", 0.1891, 0.8257, 0.0243], ["C", "2a", 0.2077, 0.7293, 0.9251], ["C", "2a", 0.2616, 0.7105, 0.3211], ["C", "2a", 0.2867, 0.5657, 0.0977], ["C", "2a", 0.2893, 0.8123, 0.2858], ["C", "2a", 0.3388, 0.6675, 0.1355], ["H", "2a", -0.0016, 0.0732, 0.474], ["H", "2a", 0.09, 0.9896, 0.6924], ["H", "2a", 0.0606, 0.6948, 0.2908], ["H", "2a", 0.0821, 0.5497, 0.044], ["H", "2a", 0.1468, 0.2318, 0.3917], ["H", "2a", 0.1913, 0.4715, 0.5567], ["H", "2a", 0.1955, 0.3775, 0.2219], ["H", "2a", 0.2105, 0.3189, 0.9806], ["H", "2a", 0.2591, 0.1059, 0.2399], ["H", "2a", 0.2849, 0.8822, 0.976], ["H", "2a", 0.3106, 0.7254, 0.809], ["H", "2a", 0.3547, 0.5411, -0.0339], ["H", "2a", 0.3368, 0.1707, 0.9168], ["H", "2a", 0.3847, 0.6868, 0.4925], ["H", "2a", 0.3935, 0.5297, 0.2578], ["H", "2a", 0.49, 0.8344, 0.3664], ["O", "2a", 0.141, 0.8629, 0.3938], ["O", "2a", 0.243, 0.1622, 0.151], ["O", "2a", 0.3149, 0.9924, 0.3284], ["O", "2a", 0.3875, 0.1827, 0.7866]], "relaxed_in": "r²SCAN+rVV10", "starting_structure": "a measured one from the Crystallography Open Database"}, "values": {"electron_mass_mₑ": 6.0, "electron_masses_by_direction_mₑ": {"at 4° from [10−1]": 2.8, "at 11° from [101]": 7.7, "along b": "over 50"}, "electron_density_of_states_mass_mₑ": 6.4, "effective_density_of_conduction_states_at_300_K_per_cm3": 4.1e+20, "conduction_bottom_at": "zone-boundary point k = (0.5, 0, −0.5)", "distance_to_the_next_conduction_band_eV": 0.0, "hole_mass_mₑ": 12, "hole_masses_by_direction_mₑ": {"along b": 6.6, "at 9° from [101]": 12, "at 2° from [10−1]": 40}, "hole_density_of_states_mass_mₑ": 12, "effective_density_of_valence_states_at_300_K_per_cm3": 1e+21, "valence_top_at": "near k = (0.3, 0, 0.3)", "distance_to_the_next_valence_band_eV": 0.0}, "ground_state": {"method": "r²SCAN+rVV10", "program": "dft", "energy_above_hull_meV_per_atom": 163, "magnetic_order": "none"}, "notes_on_the_results": {"notes": ["Electrons, whose edge lies at the zone-boundary point k = (0.5, 0, −0.5): 2.82 mₑ at 4° from [10−1], 7.74 at 11° from [101] and 59 along b, with a harmonic mean of 5.99. Their density-of-states mass, with all bands and valleys, is 6.44 mₑ. At the edge's own wavevector, the next band lies 0.03 eV higher. Among the states within 0.1 eV of the edge, that vertical distance falls to zero.", "The remaining notes are on the crystal's structure and ground state.", "Its volume ends 7% smaller than in the measured structure from which it began. The calculation leaves out thermal and zero-point expansion."], "on_the_method": {"known_error": "We have no test on crystals of molecules or on bands as narrow as its electrons' and holes', whose masses depend strongly on the functional, and whose real carriers often hop as small polarons."}}, "run_times": {"this_property": ["r²SCAN+rVV10 single point with band energies, 5 runs (60 atoms, 20 k-points): from 8 s (bands at 1 k-point) to 3.3 min (bands at 320 k-points) on 16 vCPUs, summing to 6.2 min.", "BoltzTraP2, band interpolation and Boltzmann transport (60 atoms, 6 bands, 261 irreducible k-points): 2 s on 4 vCPUs (Intel Xeon).", "Together these used 99 vCPU-minutes."]}}